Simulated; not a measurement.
{"formula": "HfZr3C2", "space_group": "P-3m1", "property": "magnetic ground state among collinear orders", "method": {"name": "r²SCAN", "program": "dft", "known_error": "On metals with no moment on V to Ni or in an f shell in our tests, it told rightly whether a magnet has a net moment or is an antiferromagnet in 4 of 7, gave moments to 7 of 18 that have no magnetic order, and made weak magnets' moments several times too large. Its competing phases and elements may have used one too. Put on one zero, their energies agreed within 0.13 meV per atom in nine of ten, but about one magnetic run in fifty ended in another state."}, "notes": ["The moments are spins alone, and a site's is that within a sphere whose radius is about 0.4 of its atom's shortest bond.", "The values leave out spin–orbit coupling."], "caution": "Some of these results are doubtful; see the notes after them.", "values": {"magnetic_order": "antiferromagnetic", "kind_of_order_is_decided_in_this_method": true, "net_moment_μB_per_formula_unit": 0.0, "site_moments_μB": {"Hf": [0.06, -0.06], "Zr": [0.06, -0.06]}, "list_of_orders": [{"order": "the ground state's order", "energy_meV_per_magnetic_atom": -6.0}, {"order": "no moments", "energy_meV_per_magnetic_atom": 0}]}, "structure": {"cell": {"a": 6.62, "c": 5.421}, "sites": [["Hf", "2d", "1/3", "2/3", 0.2266], ["Zr", "6i", 0.1665, 0.8335, 0.7638], ["C", "1a", 0, 0, 0], ["C", "3e", 0.5, 0, 0]], "relaxed_in": "r²SCAN", "starting_structure": "a calculated one from the Alexandria database"}, "ground_state": {"method": "r²SCAN", "program": "dft", "energy_above_hull_meV_per_atom": 53}, "notes_on_the_results": {"notes": ["By their coarse meshes of k-points, the list's energies can be several meV off.", "Spins are opposed in all of the Hf–Zr pairs at 3.16 Å and in all of the Zr–Zr pairs at 3.19 Å. The spins form alternating (001) layers, 2.5 to 2.9 Å apart. Only some starts reach its moments, and DFT often gives such a metal moments that the real one lacks, so this one's may not be real.", "This is the lowest state found from eight collinear starts. The list's distances and energies, per Hf or Zr atom, are from rougher runs with fewer k-points, on the structure relaxed from parallel spins. With the two compared states relaxed and with the full k-points, this state lies 5.1 meV per Hf or Zr atom below the state without moments."]}}